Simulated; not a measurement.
{"formula": "Cs3PuNb2O8", "space_group": "P-3m1", "property": "altermagnetism and spin splitting", "method": {"name": "r²SCAN+U (U = 1 eV on Pu)", "program": "dft", "known_error": "Its classing of a given order agreed with a second analysis for all 137 antiferromagnets in our tests, so it is as sure as the calculated order and structure."}, "notes": ["These values belong to the calculated collinear order, which may well not be the real one, and another order would have others.", "The values leave out spin–orbit coupling.", "The remaining notes are on the crystal's structure and ground state.", "The moments on plutonium are the spins alone, without the orbital moment, which opposes the spin and is usually as large or larger. The real moments on plutonium, and their order, may be quite different, or they may vanish. With five 5f electrons plutonium's real moment is about 1 μB at most, and with six it is zero, so a larger spin here doesn't mean a larger real moment.", "With spin–orbit coupling a gap in r²SCAN+U is usually too narrow, so it needn't be nearer the real one than the gap without.", "r²SCAN+U can choose the wrong magnetic order, or give one to a crystal that really has none."], "caution": "The crystal's structure or ground state is in some doubt; see the notes after the results.", "structure": {"cell": {"a": 6.403, "c": 8.368}, "sites": [["Cs", "1a", 0, 0, 0], ["Cs", "2d", "1/3", "2/3", 0.2929], ["Pu", "1b", 0, 0, 0.5], ["Nb", "2d", "1/3", "2/3", 0.7395], ["O", "2d", "1/3", "2/3", 0.9535], ["O", "6i", 0.1737, 0.8263, 0.6654]], "relaxed_in": "r²SCAN+U (U = 1 eV on Pu)", "starting_structure": "a calculated one from the Alexandria database"}, "values": {"is_altermagnet": false, "largest_spin_moment_within_a_sphere_μB": 4.42}, "ground_state": {"method": "r²SCAN+U", "program": "dft", "energy_above_hull_meV_per_atom": 3, "magnetic_order": "antiferromagnetic", "kind_of_order_is_decided_in_this_method": false}, "notes_on_the_results": {"notes": ["In the calculated order, spins are opposed in 2/3 of the Pu–Pu pairs at 6.40 Å and in none at 8.37 Å. The real crystal's pattern can be another.", "It isn't an altermagnet, since a translation takes one spin's atoms to the other's, which makes the two spins' bands the same at every k-point. None of the orders that were searched is one.", "The remaining notes are on the crystal's structure and ground state.", "The magnetic order is undecided, since the lowest states are too close to rank with confidence.", "The gap depends on the order: in r²SCAN+U and on the same k-points, another state, with a net moment of 5.0 μB per formula unit, has a gap that is 0.14 eV narrower.", "An order of the f orbitals strains the crystal by up to 0.4% and shifts atoms by up to 0.04 Å, which is averaged out in the structure that is given."]}}